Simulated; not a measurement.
{"formula": "Sr2Ag2Zn15", "space_group": "R-3m", "property": "Bader charges", "method": {"name": "r²SCAN, with Bader's analysis of the density", "program": "our DFT code", "known_error": "In our tests on over 100 crystals, our DFT code's and VASP's mean charges of an element differed by 0.01 e in the median, and by about 0.3 e at most, in perchlorates, where our DFT code's match a calculation with all the electrons."}, "notes": ["Sites are numbered by element in the order of the structure's list, and are given only where an element's atoms differ by 0.05 e or more.", "A Bader charge is not an oxidation state: in a salt it's usually smaller, and in an alloy it also counts how the atoms share the space.", "Our own script averages the atoms' charges, and gives any maximum of the density on a bond between two like atoms of a non-metal or metalloid to those atoms.", "Electrons between the atoms, as in an electride, count as an atom's unless the density has a maximum there."], "structure": {"cell": {"a": 9.18, "c": 13.165}, "sites": [["Sr", "6c", 0, 0, 0.3434], ["Ag", "6c", 0, 0, 0.1061], ["Zn", "9d", 0.5, 0, 0.5], ["Zn", "18f", 0.2905, 0, 0], ["Zn", "18h", 0.1648, 0.8352, 0.4901]], "relaxed_in": "r²SCAN", "starting_structure": "a calculated one from the Alexandria database"}, "values": {"mean_charges_e": {"Sr": 1.32, "Ag": -0.33, "Zn": -0.13}, "charges_of_unlike_sites_e": {"Zn1": -0.07, "Zn2": -0.12, "Zn3": -0.18}, "mean_basin_volumes_Å3": {"Sr": 18.3, "Ag": 19.1, "Zn": 16.4}}, "ground_state": {"method": "r²SCAN", "program": "our DFT code", "energy_above_hull_meV_per_atom": 35, "magnetic_order": "none"}, "run_times": {"this_property": ["Our DFT code, r²SCAN single point with Bader charges (19 atoms, 7×7×7 k-mesh): 27 s on 16 vCPUs (Intel Xeon)."]}}